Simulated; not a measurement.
{"formula": "Hf", "space_group": "P6_3/mmc", "property": "relaxed structure and ground state", "method": {"name": "AM05", "program": "VASP 6.6.1", "in_general": "The crystal is relaxed with density functional theory in VASP, a plane-wave PAW code, using AM05, a GGA functional, with spin. DFT starts from a learned potential's guess (PET-MAD or PET-OMat) where that lies near the starting structure, and from the starting structure too where the guess goes far. A few collinear magnetic orders are tried wherever a moment survives, and the relaxation keeps the starting symmetry unless such an order lowers it. All this is at 0 K, for perfectly ordered crystals, without zero-point energy, spin–orbit coupling, a Hubbard U or long-range dispersion forces. VASP gives the energies, forces and stresses, and our own optimiser moves the atoms and the cell, with the stress corrected for the finite cutoff."}, "values": {"volume_Å3_per_atom": 21.6, "density_g_per_cm3": 13.72, "formation_energy_eV_per_atom": 0.0, "band_gap_eV": 0.0, "magnetic_order": "none"}, "structure": {"cell": {"a": 3.159, "c": 4.999}, "sites": [["Hf", "2c", "1/3", "2/3", 0.25]], "relaxed_in": "AM05", "starting_structure": "a measured one from the Crystallography Open Database", "before_relaxation": {"space_group": "P6_3/mmc", "cell": {"a": 3.196, "c": 5.051}, "sites": [["Hf", "2c", "1/3", "2/3", 0.25]]}}, "measured": ["Measured at an unlisted temperature: a = 3.196 Å and c = 5.051 Å (Russell, Journal of Applied Physics 24, 232, 1953; COD 1539076). The relaxed volume is 3.3% smaller."], "notes_on_the_results": {"notes": ["Relaxed Hf: space group P6_3/mmc, 2 atoms in the primitive cell, 21.60 Å³ per atom, 13.72 g/cm³", "Neighbours: Hf has 12 Hf (6 at 3.09 and 6 at 3.16 Å) [anticuboctahedron].", "Formation energy: 0.000 eV per atom, from hcp Hf (space group P6_3/mmc).", "Magnetism: no moments. No lower state came from starting with parallel spins.", "Band gap (AM05): none, so it is a metal. The density of states at the Fermi level, averaged over about 0.1 eV, is 0.72 per eV per atom."]}, "run_times": {"this_calculation": ["VASP, AM05 single point, 3 runs (2 atoms, light settings): from 14 s (1,152 k-points) to 16 s (1,152 k-points, spin-polarised) on 16 vCPUs, summing to 46 s.", "The learned potential PET-OMat, finite-difference Hessian to precondition DFT's relaxation, 2 runs (2 atoms): 9 s each on 4 vCPUs (AMD EPYC).", "VASP, AM05 relaxation, 2 runs (2 atoms, 3 steps): 27 s (1,352 k-points) and 41 s (3,179 k-points) on 16 vCPUs (Intel Xeon).", "VASP, AM05 single point with band energies (2 atoms, 1,176 k-points, bands at 222 k-points): 27 s on 16 vCPUs (AMD EPYC).", "Together these used 39 vCPU-minutes."]}}